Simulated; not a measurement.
{"formula": "Y3Ir2Si4", "space_group": "C2/m", "property": "plasma frequency and Fermi velocity", "method": {"name": "r²SCAN", "program": "The DFT code and BoltzTraP2 26.3.1", "known_error": "In our tests on 28 metals, its plasma frequencies missed the measured ones by 13% in the median and were mostly too high, most of all in the magnets Fe and FeSn, at 1.7 and 2.6 times the measured."}, "notes": ["BoltzTraP2 interpolated the bands from 349 irreducible k-points. The sums over the Fermi surface are at 300 K, without spin–orbit coupling. The plasma frequency is Drude's, unscreened. All electrons are taken to have one mean free path λ, which isn't calculated. Correlations that make electrons heavier are left out."], "structure": {"cell": {"a": 10.735, "b": 4.141, "c": 7.978, "beta": 108.34}, "sites": [["Y", "2a", 0, 0, 0], ["Y", "4i", 0.3843, 0, 0.3016], ["Ir", "4i", 0.3103, 0, 0.6387], ["Si", "4i", 0.0977, 0, 0.4055], ["Si", "4i", 0.2798, 0, 0.9244]], "relaxed_in": "r²SCAN", "starting_structure": "a calculated one from the Alexandria database"}, "values": {"plasma_frequency_eV": 2.68, "rms_fermi_velocity_1e5_m_per_s": 3.57, "resistivity_times_mean_free_path_1e-16_ohm_m2": 26.3, "lowest_plasma_frequency_eV": 2.16, "highest_plasma_frequency_eV": 2.92, "resistivity_times_mean_free_path_along_best_axis_1e-16_ohm_m2": 22.7, "resistivity_times_mean_free_path_along_worst_axis_1e-16_ohm_m2": 36.3}, "ground_state": {"method": "r²SCAN", "program": "dft", "energy_above_hull_meV_per_atom": 39, "magnetic_order": "none"}, "notes_on_the_results": {"notes": ["The plasma frequency is 2.92 eV at 10° from [10−1], 2.90 along b and 2.16 at 20° from the normal to the ab plane, with a root mean square of 2.68. On their own k-mesh, these sums have 0.40 states per eV and atom at the Fermi level.", "The resistivity times λ is 22.7 × 10⁻¹⁶ Ω m² along b, 23.4 at 6° from [10−1] and 36.3 at 24° from [101], with a harmonic mean of 26.3."]}, "run_times": {"this_property": ["r²SCAN single point with band energies, 3 runs (9 atoms, 288 k-points): from 8 s (bands at 134 k-points) to 15 s (bands at 320 k-points) on 16 vCPUs (AMD EPYC), summing to 36 s.", "BoltzTraP2, band interpolation and Boltzmann transport, 2 runs (9 atoms, 5 bands): 3 s (134 irreducible k-points) and 3 s (349 irreducible k-points) on 4 vCPUs (Intel Xeon).", "Together these used 10 vCPU-minutes."]}}